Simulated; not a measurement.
{"material": "amorphous SiO₂/largely crystalline HfO₂ with an oxide layer of 75% Dy and 25% Sn", "family": "dipole layers between amorphous silica and largely crystalline hafnia", "design": {"dopant": "Dy", "codopant": "Sn", "share": 25}, "added_cations_1e14_per_cm2": {"Dy": 5.44, "Sn": 1.81}, "method": "Learned potentials made this structure. NEP89 quenched the two films, and PET-MAD relaxed them, and then, with every mass set to 25 u, melted the middle of the stack at 5000 K, held it at 3200 K for 4.5 ps, cooled it to 1400 K in 9 ps and then to 100 K, and relaxed it. r²SCAN in our DFT code at 500 eV (PAW, Γ point, dipole correction) then relaxed it for up to 12 steps, towards 0.12 eV/Å. Atoms tagged 0 stayed where the potentials put them, and those tagged 2 moved as one body. The undoped stacks' and crystalline oxides' values were calculated beforehand in our DFT code, with the same PAW files. A threshold shift is the vacuum step of a blank, which is the same stack with a layer of HfO₂, less this stack's. The learned potential is poor for open 4f shells, so it melted Y in place of Dy, and only the DFT relaxation tells the two apart. There Dy is trivalent, with its 4f electrons held in the core, so their levels are left out of the gap.", "check_against_measurements": "This method missed its check: for six elements, differences between mean shifts were 0.32 V off, where 0.25 was allowed and predicting no change gives 0.44. That supports a large change's direction, and not its size. The other quantities are unchecked. Measured with Dy alone, in other stacks: about −0.25 V from a 1 nm cap, of which an unknown share reached the interface (Van Elshocht et al., Journal of Vacuum Science and Technology B 27, 209, 2009). No measured shift was compared for Sn.", "limits": "There is no silicon channel, gate metal or fixed charge, and the layer was put at the interface by hand. The potentials have no explicit long-range electrostatics. PET-MAD's energies favour large dipoles more than r²SCAN's do, so it probably exaggerates differences between layers. The slab's free faces can set its gap. The melt's height is fixed by an assumed volume for each oxide, which the added thickness mostly repeats.", "note": "This is one small glass. Its step scatters from glass to glass by 0.6 to 1.2 V, depending on the layer, so only the mean of many is a prediction. A state's shares are as our DFT code divides it among the atoms, and another division would give other shares.", "caution": "Some of these results are doubtful; see the notes after them.", "zero_of_the_shifts": "The blank only adds HfO₂ to HfO₂, which should shift nothing, yet its vacuum step lies 0.26 ± 0.05 V from that of the stack with no layer, for an unknown cause. So the zero of these shifts is unsure by about that much, and those from the blank were mostly more negative than the measured ones. This layer's mean shift is negative from the blank and positive from the stack with no layer, so the calculation doesn't show which way it moves a threshold.", "threshold_shift_of_all_cells_V": {"mean": -0.245, "standard_error": 0.073, "cells": 123, "mean_from_the_stack_with_no_layer": 0.01}, "r2SCAN": {"vacuum_step_hafnia_less_silica_eV": -0.74, "slab_gap_eV": 4.211, "highest_filled_state_shares": {"Si": 0.0, "O": 0.95, "Hf": 0.05, "Dy": 0.0, "Sn": 0.0}, "lowest_empty_state_shares": {"Si": 0.06, "O": 0.61, "Hf": 0.06, "Dy": 0.06, "Sn": 0.2}, "threshold_shift_V": -1.235, "largest_force_left_eV_per_angstrom": 0.112, "dopants": {"Dy": {"effective_coordination_number": 5.48, "oxygen_bond_angstrom": 2.285, "share_of_its_oxygens_on_Si": 0.44, "share_of_its_oxygens_on_Hf": 0.48}, "Sn": {"effective_coordination_number": 4.68, "oxygen_bond_angstrom": 2.014, "share_of_its_oxygens_on_Si": 0.3, "share_of_its_oxygens_on_Hf": 0.5}}, "Si_O_Si_bridges": 43, "oxygens_on_one_Si": 10, "O_O_bonds": 0}, "structure_from_the_learned_potentials": {"cell_angstrom": [10.5, 10.5, 29.0], "elements": "Si Si O O O Si O Si Si O O Si O O Si O O O O O O Si O O Si Si Si Si O O O Si O O O O Si O Si O O O O O Si O O O Si O O Si O Si O O Si O O O Si O Si O O O O O Si O Si O O O O Hf O Hf O Hf O O Hf O Hf Hf O O Hf O O O Hf O Hf O Hf O O O Hf O Hf O Hf Hf O Hf O O O O O O O O O O O O Hf O O O O Hf Hf O O Hf O O O Hf Hf Hf O Hf O O Hf O O O O Dy Sn Dy O O Dy O Dy O Dy O O O O Dy O O O O Sn", "tags": "011011000100011110110110101111011001110111111100100100111010000011000100212111112222122221121212211111221112212111212121221212121222212221112211111111111111111111111", "positions_angstrom": [[5.265, 9.789, 6.131], [7.613, 5.738, 9.186], [0.283, 1.991, 17.942], [4.364, 3.748, 6.535], [8.878, 5.518, 10.272], [9.992, 4.211, 12.945], [2.082, 4.79, 7.186], [4.171, 7.804, 8.144], [0.012, 1.104, 6.858], [2.235, 7.617, 12.005], [4.382, 6.175, 7.863], [0.307, 8.926, 5.866], [2.952, 1.602, 7.34], [7.206, 9.318, 14.05], [8.999, 8.784, 11.271], [7.11, 1.218, 13.489], [6.594, 5.824, 12.4], [5.263, 8.869, 7.508], [9.4, 0.362, 14.567], [3.171, 6.493, 14.996], [6.665, 4.502, 8.656], [3.623, 7.294, 11.241], [1.758, 2.933, 9.07], [0.81, 10.486, 5.969], [2.697, 8.0, 14.968], [8.231, 9.89, 6.103], [0.839, 7.261, 12.794], [6.421, 7.11, 11.497], [2.914, 3.119, 11.662], [2.836, 0.892, 12.803], [0.596, 0.721, 8.356], [6.759, 4.223, 12.487], [10.24, 3.678, 11.42], [3.448, 6.298, 5.495], [4.139, 8.991, 5.204], [8.814, 10.246, 11.987], [3.351, 1.464, 11.383], [6.386, 3.579, 11.0], [2.056, 1.378, 8.674], [3.751, 5.698, 11.497], [9.249, 8.49, 9.688], [3.696, 9.146, 14.433], [6.499, 6.695, 9.926], [5.783, 3.686, 13.626], [10.375, 4.757, 10.23], [4.907, 1.141, 11.381], [1.498, 8.148, 5.075], [10.365, 4.466, 8.662], [8.22, 0.054, 13.514], [6.758, 9.815, 5.444], [2.825, 8.132, 7.286], [5.628, 3.594, 9.531], [8.307, 6.558, 7.955], [2.994, 7.885, 5.678], [3.735, 7.875, 9.718], [2.685, 0.806, 10.034], [2.965, 4.492, 10.734], [8.932, 0.849, 6.494], [10.236, 8.118, 12.042], [9.318, 9.075, 5.177], [3.603, 5.219, 6.756], [0.397, 2.699, 6.747], [4.455, 2.186, 7.142], [5.073, 0.924, 6.305], [4.092, 4.156, 9.614], [1.493, 5.205, 10.427], [5.297, 2.321, 8.541], [10.45, 8.149, 7.284], [1.056, 3.74, 7.856], [5.019, 7.91, 11.892], [9.045, 8.014, 8.114], [8.076, 9.159, 7.536], [2.026, 5.628, 23.865], [1.921, 9.742, 20.207], [9.022, 5.628, 23.862], [9.0, 8.451, 18.589], [3.717, 9.765, 18.422], [3.805, 5.89, 19.823], [0.29, 7.303, 18.284], [7.264, 0.718, 19.788], [9.015, 2.818, 23.921], [2.021, 0.377, 23.871], [0.273, 1.669, 23.499], [0.277, 0.416, 21.916], [8.941, 3.284, 18.452], [9.028, 9.507, 22.402], [9.027, 0.379, 23.873], [0.272, 3.142, 22.113], [3.774, 6.918, 23.498], [3.776, 1.919, 18.071], [5.521, 7.044, 20.086], [5.524, 8.068, 23.925], [7.254, 5.901, 19.797], [5.519, 0.377, 23.858], [2.017, 8.403, 18.586], [7.282, 0.41, 21.915], [2.025, 4.255, 22.394], [9.016, 4.5, 20.236], [2.04, 4.496, 20.202], [1.972, 1.81, 19.89], [5.529, 3.234, 18.484], [7.326, 9.766, 18.465], [9.019, 4.253, 22.396], [7.26, 5.664, 21.915], [0.262, 5.85, 19.781], [3.741, 0.724, 19.828], [2.205, 8.687, 16.417], [5.517, 4.257, 22.398], [2.026, 2.82, 23.922], [8.992, 7.003, 20.018], [2.024, 8.07, 23.924], [8.931, 3.085, 16.271], [7.184, 2.016, 18.12], [5.497, 9.801, 20.279], [7.278, 8.388, 22.113], [9.052, 1.799, 19.873], [5.519, 5.626, 23.876], [9.156, 9.758, 20.231], [3.762, 0.408, 21.91], [0.241, 4.468, 18.304], [5.525, 9.499, 22.394], [5.516, 2.818, 23.922], [2.08, 7.005, 20.027], [3.775, 8.384, 22.105], [0.288, 9.804, 18.098], [3.769, 1.668, 23.491], [2.039, 3.3, 18.414], [3.771, 3.132, 22.097], [5.495, 4.5, 20.217], [7.273, 6.917, 23.5], [0.277, 8.388, 22.103], [0.278, 5.665, 21.91], [7.266, 3.138, 22.103], [0.268, 0.631, 19.696], [0.277, 6.921, 23.493], [2.026, 9.506, 22.396], [3.778, 5.661, 21.914], [5.559, 8.557, 18.658], [2.021, 3.439, 16.263], [1.572, 0.95, 15.464], [7.27, 1.671, 23.494], [9.029, 8.068, 23.925], [7.203, 7.312, 18.194], [7.272, 4.531, 18.332], [4.647, 1.377, 14.896], [3.718, 0.051, 16.344], [7.069, 8.241, 15.76], [5.129, 10.488, 13.208], [5.533, 9.178, 16.613], [1.14, 7.994, 14.254], [2.903, 2.563, 14.212], [7.62, 8.111, 11.725], [6.826, 2.665, 15.211], [8.346, 4.065, 13.122], [0.189, 9.61, 15.767], [3.888, 7.207, 18.124], [5.485, 1.792, 20.01], [6.362, 6.494, 15.479], [0.377, 3.299, 13.959], [4.613, 5.698, 16.354], [5.433, 3.664, 16.483], [3.757, 4.568, 18.266], [0.202, 5.75, 12.978], [8.902, 8.535, 16.436], [0.269, 2.495, 15.866]]}, "structure_after_r2SCAN": {"cell_angstrom": [10.5, 10.5, 29.0], "elements": "Si Si O O O Si O Si Si O O Si O O Si O O O O O O Si O O Si Si Si Si O O O Si O O O O Si O Si O O O O O Si O O O Si O O Si O Si O O Si O O O Si O Si O O O O O Si O Si O O O O Hf O Hf O Hf O O Hf O Hf Hf O O Hf O O O Hf O Hf O Hf O O O Hf O Hf O Hf Hf O Hf O O O O O O O O O O O O Hf O O O O Hf Hf O O Hf O O O Hf Hf Hf O Hf O O Hf O O O O Dy Sn Dy O O Dy O Dy O Dy O O O O Dy O O O O Sn", "tags": "011011000100011110110110101111011001110111111100100100111010000011000100212111112222122221121212211111221112212111212121221212121222212221112211111111111111111111111", "positions_angstrom": [[5.265, 9.789, 6.131], [7.597, 5.743, 9.175], [0.187, 1.711, 17.68], [4.364, 3.748, 6.535], [8.845, 5.515, 10.267], [9.863, 3.968, 12.823], [2.082, 4.79, 7.186], [4.171, 7.804, 8.144], [0.012, 1.104, 6.858], [2.05, 7.501, 11.806], [4.382, 6.175, 7.863], [0.307, 8.926, 5.866], [2.952, 1.602, 7.34], [7.264, 9.246, 14.011], [8.944, 8.687, 11.266], [7.194, 1.138, 13.376], [6.551, 5.8, 12.317], [5.263, 8.869, 7.508], [9.446, 0.278, 14.595], [3.312, 6.237, 14.794], [6.665, 4.502, 8.656], [3.528, 7.249, 11.189], [1.766, 2.936, 9.058], [0.81, 10.486, 5.969], [2.716, 7.709, 14.771], [8.231, 9.89, 6.103], [0.734, 6.99, 12.668], [6.332, 7.104, 11.438], [3.009, 3.1, 11.606], [3.063, 1.021, 12.944], [0.596, 0.721, 8.356], [6.664, 4.187, 12.438], [10.073, 3.502, 11.269], [3.448, 6.298, 5.495], [4.139, 8.991, 5.204], [8.97, 10.126, 12.025], [3.399, 1.454, 11.418], [6.289, 3.548, 10.965], [2.056, 1.378, 8.674], [3.713, 5.665, 11.445], [9.268, 8.453, 9.69], [3.593, 8.926, 14.179], [6.451, 6.694, 9.87], [5.66, 3.569, 13.53], [10.311, 4.697, 10.228], [4.922, 0.986, 11.287], [1.498, 8.148, 5.075], [10.365, 4.466, 8.662], [8.288, -0.026, 13.497], [6.758, 9.815, 5.444], [2.825, 8.132, 7.286], [5.586, 3.616, 9.492], [8.307, 6.558, 7.955], [2.994, 7.885, 5.678], [3.695, 7.878, 9.694], [2.642, 0.831, 10.075], [2.938, 4.443, 10.685], [8.932, 0.849, 6.494], [9.985, 7.786, 12.093], [9.318, 9.075, 5.177], [3.603, 5.219, 6.756], [0.397, 2.699, 6.747], [4.455, 2.186, 7.142], [5.073, 0.924, 6.305], [4.054, 4.192, 9.523], [1.431, 5.112, 10.473], [5.297, 2.321, 8.541], [10.45, 8.149, 7.284], [1.056, 3.74, 7.856], [4.918, 7.865, 11.864], [9.045, 8.014, 8.114], [8.076, 9.159, 7.536], [1.91, 5.35, 23.578], [1.834, 9.485, 19.938], [8.906, 5.35, 23.575], [8.9, 8.168, 18.348], [3.638, 9.502, 18.156], [3.678, 5.591, 19.565], [0.198, 7.026, 18.038], [7.144, 0.442, 19.474], [8.899, 2.54, 23.634], [1.905, 0.099, 23.584], [0.157, 1.391, 23.212], [0.161, 0.138, 21.629], [8.863, 3.01, 18.118], [8.913, 9.228, 22.115], [8.911, 0.101, 23.586], [0.156, 2.864, 21.826], [3.658, 6.639, 23.211], [3.671, 1.648, 17.793], [5.426, 6.754, 19.84], [5.408, 7.789, 23.638], [7.143, 5.588, 19.504], [5.404, 0.099, 23.571], [1.932, 8.113, 18.37], [7.166, 0.132, 21.628], [1.909, 3.977, 22.107], [8.88, 4.219, 19.919], [1.929, 4.215, 19.913], [1.867, 1.541, 19.607], [5.372, 2.957, 18.188], [7.191, 9.486, 18.145], [8.904, 3.975, 22.109], [7.144, 5.386, 21.628], [0.153, 5.568, 19.504], [3.63, 0.455, 19.554], [2.2, 8.324, 16.228], [5.401, 3.979, 22.111], [1.91, 2.541, 23.635], [8.866, 6.717, 19.743], [1.908, 7.792, 23.636], [8.946, 2.823, 16.027], [7.025, 1.749, 17.714], [5.399, 9.55, 20.006], [7.163, 8.11, 21.826], [8.912, 1.52, 19.528], [5.403, 5.347, 23.589], [9.016, 9.5, 19.944], [3.646, 0.13, 21.623], [0.144, 4.201, 18.022], [5.409, 9.221, 22.107], [5.401, 2.54, 23.635], [1.96, 6.725, 19.804], [3.659, 8.106, 21.818], [0.191, 9.497, 17.867], [3.653, 1.39, 23.204], [1.924, 3.017, 18.109], [3.655, 2.854, 21.81], [5.39, 4.205, 19.92], [7.157, 6.639, 23.212], [0.161, 8.11, 21.816], [0.163, 5.387, 21.624], [7.151, 2.86, 21.816], [0.16, 0.37, 19.412], [0.161, 6.643, 23.206], [1.91, 9.227, 22.109], [3.662, 5.383, 21.627], [5.441, 8.26, 18.433], [1.973, 3.07, 15.967], [1.508, 0.451, 15.494], [7.154, 1.393, 23.207], [8.913, 7.789, 23.638], [7.065, 7.001, 17.91], [7.116, 4.254, 17.968], [4.9, 1.078, 14.907], [3.578, -0.211, 16.091], [7.046, 7.947, 15.548], [5.173, 10.33, 13.087], [5.344, 8.593, 16.338], [1.136, 7.627, 14.128], [3.592, 2.764, 14.348], [7.435, 8.235, 11.601], [6.88, 2.464, 15.15], [8.215, 3.956, 13.036], [0.177, 9.206, 15.602], [3.768, 6.938, 17.947], [5.389, 1.534, 19.702], [6.514, 6.168, 15.122], [0.158, 2.964, 13.756], [4.777, 5.647, 16.226], [5.151, 3.464, 16.102], [3.654, 4.302, 17.988], [0.147, 5.469, 12.868], [8.849, 8.219, 16.232], [0.244, 2.027, 15.517]]}, "notes_on_the_results": {"known_limit": "Where our DFT code holds a lanthanide's 4f shell in the core, it uses pslibrary's PAW files with an added f projector. That projector was set by agreement with VASP, so a repeat in VASP isn't wholly independent. "}, "run_times": ["melt and quench of 2 cells with the learned potential PET-MAD, 64 runs (165 atoms): 2,145 to 5,283 s each on 4 vCPUs (AMD EPYC, Intel Xeon).", "r²SCAN relaxation in our DFT code, 126 runs (165 atoms): 118 to 1,327 s each on 16 vCPUs (AMD EPYC, Intel Xeon).", "HSE06 single point in our DFT code, 4 runs (165 atoms): 868 to 1,175 s each on 16 vCPUs (AMD EPYC, Intel Xeon)."]}